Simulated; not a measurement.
{"formula": "Cd3ZnS4", "space_group": "P-43m", "property": "shifts of the vibrations at Γ with pressure", "method": {"name": "harmonic modes at Γ, from force constants by perturbation theory in r²SCAN, in cells with 2% less and more volume, with the shape and atoms relaxed", "program": "The DFT code, with our own scripts for the modes and their slopes", "known_error": "In our tests on 14 insulators without moments, half of 62 measured slopes, all under 10 cm⁻¹ per GPa, were met within 0.4, and nine in ten within 1.1."}, "notes": ["A Grüneisen parameter is −d ln ν/d ln V, and a slope is that times the frequency over the bulk modulus, both at zero pressure and 0 K.", "In our tests, two codes' Grüneisen parameters differed by up to 0.15 for lines above 170 cm⁻¹, and mostly by up to 0.4 for those from 90 to 150, and none under 90 was compared. For a line near 90 cm⁻¹ that pressure softens fast, they were −5.9 and −4.4.", "Polar modes are taken at their transverse frequencies.", "The remaining notes are on the crystal's structure and ground state.", "The gap in r²SCAN is typically 20 to 30% too narrow, by our tests."], "structure": {"cell": {"a": 5.753}, "sites": [["Cd", "3c", 0, 0.5, 0.5], ["Zn", "1a", 0, 0, 0], ["S", "4e", 0.2365, 0.2365, 0.2365]], "relaxed_in": "r²SCAN", "starting_structure": "a calculated one from the Materials Project"}, "values": {"highest_mode_slope_cm-1_per_GPa": 6.6, "highest_mode_gruneisen_parameter": 1.43, "least_gruneisen_parameter_of_modes_from_50_cm-1": -2.2, "modes": [{"frequency_cm-1": 55, "symmetry": "T1", "allowed_in": "neither Raman nor infrared", "gruneisen_parameter": -2.2, "slope_cm-1_per_GPa": -1.8, "kinetic_energy_and_motion": "Cd 87%"}, {"frequency_cm-1": 68, "symmetry": "T2", "allowed_in": "Raman and infrared", "gruneisen_parameter": -1.3, "slope_cm-1_per_GPa": -1.4, "kinetic_energy_and_motion": "Cd 57%, Zn 31%"}, {"frequency_cm-1": 165, "symmetry": "T2", "allowed_in": "Raman and infrared", "gruneisen_parameter": 1.1, "slope_cm-1_per_GPa": 2.9, "kinetic_energy_and_motion": "Cd 60%, Zn 37%"}, {"frequency_cm-1": 237, "symmetry": "T2", "allowed_in": "Raman and infrared", "gruneisen_parameter": 1.74, "slope_cm-1_per_GPa": 6.4, "kinetic_energy_and_motion": "S 75%, Cd 16%"}, {"frequency_cm-1": 278, "symmetry": "T2", "allowed_in": "Raman and infrared", "gruneisen_parameter": 1.94, "slope_cm-1_per_GPa": 8.4, "kinetic_energy_and_motion": "S 86%; stretches Zn–S"}, {"frequency_cm-1": 278, "symmetry": "T1", "allowed_in": "neither Raman nor infrared", "gruneisen_parameter": 1.62, "slope_cm-1_per_GPa": 7.0, "kinetic_energy_and_motion": "S 87%"}, {"frequency_cm-1": 294, "symmetry": "E", "allowed_in": "Raman", "gruneisen_parameter": 1.25, "slope_cm-1_per_GPa": 5.7, "kinetic_energy_and_motion": "S 100%"}, {"frequency_cm-1": 299, "symmetry": "A1", "allowed_in": "Raman", "gruneisen_parameter": 1.43, "slope_cm-1_per_GPa": 6.6, "kinetic_energy_and_motion": "S 100%; stretches Zn–S"}], "bulk_modulus_GPa": 65}, "ground_state": {"method": "r²SCAN", "program": "dft", "energy_above_hull_meV_per_atom": 13, "magnetic_order": "none"}, "notes_on_the_results": {"notes": ["A separate calculation of its harmonic spectrum, by frozen waves, found no imaginary mode at its own wavevectors."]}, "run_times": {"this_property": ["r²SCAN relaxation in a fixed cell, 3 runs (8 atoms, 256 k-points): from 10 s (1 step) to 13 s (2 steps) on 4 vCPUs (AMD EPYC), summing to 35 s.", "r²SCAN DFPT Γ-point phonons with their ground state, 3 runs (8 atoms, 5×5×5 k-mesh): 10 to 18 s each on 16 vCPUs, summing to 40 s.", "Together these used 13 vCPU-minutes."]}}